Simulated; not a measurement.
{"formula": "TiRuSi", "space_group": "Ima2", "property": "surface energy and work function", "of": {"face": "(1 1 0)", "terminations": ["Ru, with Si at 0.08 Å beneath it as cut", "Ti, with Ru at 0.16 Å, Ti at 0.31 Å and RuSi at 1.16 Å beneath it as cut"]}, "method": {"name": "r²SCAN on a slab", "program": "dft", "known_error": "In our r²SCAN tests, work functions were 0.2 eV too low on average and up to 0.7 (37 faces of 16 crystals), and five elements' mean surface energies within 21% of measurement; compounds' are untested."}, "notes": ["The surface stress is rough: in our test on one face of a metal, it went from 0.8 to 1.9 N/m with the mesh and the thickness.", "The cut breaks 21.1 Ti–Ru (2.76 to 3.23 Å), 16.4 Ti–Si (2.61 to 2.64 Å), 9.4 Ru–Si (2.40 to 2.47 Å), 4.7 Ru–Ru (2.83 to 2.86 Å) and 4.7 Ti–Ti (3.18 to 3.34 Å) bonds per nm², for the two new faces together.", "The slab's two sides differ, so its energy and stress are their means, and any pair of numbers is in the order of the terminations.", "The slab is bare and stoichiometric. A learned potential (PET-OMat) chose its cut and starting positions, from which r²SCAN relaxed it, with its middle held. A reconstruction may have been missed, and no other thickness was tried."], "caution": "The crystal's structure or ground state is in some doubt; see the notes after the results.", "structure": {"cell": {"a": 7.056, "b": 11.141, "c": 6.458}, "sites": [["Ti", "4b", 0.25, 0.004, 0], ["Ti", "4b", 0.25, 0.2238, 0.3526], ["Ti", "4b", 0.25, 0.6954, 0.8797], ["Ru", "4a", 0, 0, 0.3294], ["Ru", "8c", 0.035, 0.6263, 0.2071], ["Si", "4b", 0.25, 0.031, 0.5902], ["Si", "8c", 0.0072, 0.6675, 0.5786]], "relaxed_in": "r²SCAN", "starting_structure": "a measured one from the Crystallography Open Database", "slab": {"atoms": 36, "thickness_A": 11.9, "surface_cell": {"a": 6.46, "b": 7.34, "gamma": 63.9}}}, "values": {"mean_surface_energy_J_per_m2": 2.56, "work_function_eV": [4.45, 3.78], "mean_tensile_surface_stress_averaged_over_directions_N_per_m": 0.4, "outer_atoms_move_out_from_slab_middle_A": [{"Ru": -0.19}, {"Ti": -0.18}]}, "ground_state": {"method": "r²SCAN", "program": "dft", "energy_above_hull_meV_per_atom": 0, "magnetic_order": "none"}, "notes_on_the_results": {"notes": ["Relaxing forms new Ti–Ru bonds of 2.46 Å in place of severed ones.", "Another cut of this face gives 2.54 J/m².", "The remaining notes are on the crystal's structure and ground state.", "Learned potentials relaxed some other structures of this formula and put them higher, and DFT didn't calculate them, so one may still be lower."]}, "run_times": {"this_property": ["The learned potential PET-OMat, first guess at the structure, which DFT may not use (18 atoms): 11 s on 4 vCPUs (AMD EPYC).", "The learned potential PET-OMat, screening and relaxations of candidate slabs, 4 runs (at most 112 atoms): from 1.9 min (1 face) to 4.1 min (13 faces) on 16 vCPUs, summing to 11 min.", "r²SCAN relaxation in a fixed cell, 5 runs (cell with vacuum): from 48 s (36 atoms, 36 k-points, 6 steps) to 2.2 min (72 atoms, 18 k-points, 7 steps) on 16 vCPUs (AMD EPYC), summing to 7.5 min.", "r²SCAN single point, 7 runs: from 40 s (36 atoms, 64 k-points, cell with vacuum) to 4.0 min (36 atoms, 495 k-points) on 16 vCPUs (AMD EPYC), summing to 13 min.", "r²SCAN single point, 2 runs (18 atoms): 4.7 min (792 k-points) and 10 min (896 k-points) on 4 vCPUs (AMD EPYC).", "Together these used 9.4 vCPU-hours.", "These runs were for 5 cuts of its faces together."]}}